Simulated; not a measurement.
{"formula": "SmRuGe", "space_group": "Pnma", "property": "Bader charges", "method": {"name": "r²SCAN, with Bader's analysis of the density", "program": "our DFT code", "known_error": "In our tests on ten compounds of lanthanides with 4f in the core, our DFT code's charge on the lanthanide was 0.03 to 0.08 e higher than VASP's, and no other element's differed by more."}, "notes": ["A Bader charge is not an oxidation state: in a salt it's usually smaller, and in an alloy it also counts how the atoms share the space.", "Our own script averages the atoms' charges, and gives any maximum of the density on a bond between two like atoms of a non-metal or metalloid to those atoms.", "Electrons between the atoms, as in an electride, count as an atom's unless the density has a maximum there.", "The remaining notes are on the crystal's structure and ground state.", "A real form can lie above another if it is made at high pressure or temperature. DFT can also misrank two forms, as r²SCAN puts rutile above anatase, and hcp Co above bcc.", "Sm is calculated as trivalent, with its 4f electrons held in the core, so their moment and levels are left out. Its PAW file is pslibrary's, regenerated with an added f projector that was set by agreement with VASP."], "caution": "The crystal's structure or ground state is in some doubt; see the notes after the results.", "structure": {"cell": {"a": 7.182, "b": 4.514, "c": 7.128}, "sites": [["Sm", "4c", 0.0229, 0.25, 0.1883], ["Ru", "4c", 0.3497, 0.25, 0.9337], ["Ge", "4c", 0.196, 0.25, 0.6071]], "relaxed_in": "r²SCAN", "starting_structure": "a measured one from the Crystallography Open Database"}, "values": {"mean_charges_e": {"Sm": 1.42, "Ru": -0.92, "Ge": -0.5}, "mean_basin_volumes_Å3": {"Sm": 18.2, "Ru": 20.8, "Ge": 18.8}}, "ground_state": {"method": "r²SCAN", "program": "our DFT code", "energy_above_hull_meV_per_atom": 57, "magnetic_order_without_4f_moments": "none"}, "notes_on_the_results": {"notes": ["The remaining notes are on the crystal's structure and ground state.", "The crystal lies 57 meV per atom above another structure of this formula, one from Alexandria in space group I4/mmm."]}, "run_times": {"this_property": ["Our DFT code, r²SCAN single point with Bader charges (12 atoms, 400 k-points): 24 s on 16 vCPUs (AMD EPYC)."]}}